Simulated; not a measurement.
{"formula": "NbZnGa2", "space_group": "I-4m2", "property": "relaxed structure and formation energy", "method": {"name": "r²SCAN", "program": "dft", "known_error": "On alloys and other crystals with few anions or none in our tests, it missed measured formation enthalpies by 0.05 eV per atom and volumes by 1.5% on average. Its competing phases and elements may have used any of our builds. Put on one zero, their energies agreed within 0.13 meV per atom in nine of ten, but about one magnetic run in fifty ended in another state."}, "notes": ["A learned potential took the relaxation's first steps, and DFT finished it. No distortion of lower symmetry was looked for, except any that an order of spins or orbitals brings, so the crystal may be unstable against one.", "The hull is built from a list of measured and predicted phases of these elements, in the same method. Most of those were relaxed by a learned potential and then loosely by DFT, which in a few left the potential's cell as it was.", "In our tests the cohesive energies of 22 transition metals missed by 0.4 eV per atom on average, and a compound carries its elements' errors in proportion.", "The states at the Fermi level are averaged over about 0.1 eV.", "A label such as Ga1 counts that element's sites, in the structure's order.", "The formation energy is relative to bcc Nb, hcp Zn and α-Ga.", "Our list of phases has no other structure of this formula, so none was compared."], "structure": {"cell": {"a": 3.738, "c": 8.938}, "sites": [["Nb", "2a", 0, 0, 0], ["Zn", "2c", 0, 0.5, 0.25], ["Ga", "2b", 0, 0, 0.5], ["Ga", "2d", 0, 0.5, 0.75]], "relaxed_in": "r²SCAN", "before_relaxation": {"source": "a calculated one from the Alexandria database", "space_group": "I-4m2", "cell": {"a": 3.773, "c": 9.016}, "sites": [["Nb", "2a", 0, 0, 0], ["Zn", "2c", 0, 0.5, 0.25], ["Ga", "2b", 0, 0, 0.5], ["Ga", "2d", 0, 0.5, 0.75]]}}, "values": {"formation_energy_eV_per_atom": -0.274, "energy_above_hull_meV_per_atom": 57, "cohesive_energy_eV_per_atom": 3.67, "band_gap_eV": 0.0, "states_at_fermi_level_per_eV_per_atom": 0.31, "unenhanced_sommerfeld_coefficient_mJ_per_K2_per_mol_of_atoms": 0.73, "density_g_per_cm3": 7.92, "volume_Å3_per_atom": 15.62, "magnetic_order": "none", "dimensions_of_bonding": 3, "is_polar": false, "nearest_neighbours_Å": {"Nb–Ga": 2.64, "Zn–Ga": 2.64}, "neighbours": {"Nb": "8 Ga (4 at 2.64 and 4 at 2.91 Å) and 4 Zn at 2.91 Å [cuboctahedron]", "Zn": "8 Ga (4 at 2.64 and 4 at 2.91 Å) and 4 Nb at 2.91 Å [cuboctahedron]", "Ga1": "4 Nb at 2.64 Å, 4 Zn at 2.91 Å and 4 Ga at 2.91 Å [cuboctahedron]", "Ga2": "4 Zn at 2.64 Å, 4 Nb at 2.91 Å and 4 Ga at 2.91 Å [cuboctahedron]"}, "shortest_distances_of_other_pairs_Å": {"Nb–Nb": 3.74, "Zn–Zn": 3.74}, "lowest_mixture_of_other_formulas": [{"formula": "NbGa3", "space_group": "I4/mmm", "share_of_atoms": 0.5, "formation_energy_eV_per_atom": -0.348, "structure_is_from": "the Materials Project"}, {"formula": "NbZn2Ga", "space_group": "P4/mmm", "share_of_atoms": 0.5, "formation_energy_eV_per_atom": -0.314, "structure_is_from": "OQMD"}], "energy_above_that_mixture_meV_per_atom": 57}, "notes_on_the_results": {"notes": ["No lower state came from starting with parallel or opposed spins."]}, "run_times": {"relaxation_and_ground_state": ["The learned potential PET-MAD, first guess at the structure, which DFT may not use (4 atoms): 9 s on 4 vCPUs (AMD EPYC).", "r²SCAN single point, 8 runs: from 6 s (4 atoms, 147 k-points, spin-polarised) to 16 s (8 atoms, 256 k-points, spin-polarised, light settings) on 4 vCPUs (AMD EPYC), summing to 77 s.", "r²SCAN relaxation (4 atoms, 600 k-points, 5 steps): 11 s on 4 vCPUs (AMD EPYC).", "r²SCAN relaxation (4 atoms, 3,888 k-points, 5 steps): 12 s on 16 vCPUs (AMD EPYC).", "r²SCAN single point with band energies (4 atoms, 864 k-points, bands at 336 k-points): 18 s on 4 vCPUs (AMD EPYC).", "Together these used 11 vCPU-minutes."]}}